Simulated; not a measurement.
{"formula": "ZnMnSnSe4", "space_group": "Imma", "property": "magnetic moments under pressure", "method": {"name": "r²SCAN, from cells of slightly less and more volume with the shape and atoms relaxed, at 0 K", "program": "dft", "known_error": "In our tests of r²SCAN on three strongly magnetic metals, the net moment's fall with pressure was within 12% of the measured one in two of them, but three times too small in YFe₂, and in 29 crystals whose d ln m/d ln V was 1 or more, another meta-GGA found no magnetic order in half, and typically differed by a factor of two in the rest."}, "notes": ["The values leave out spin–orbit coupling.", "The remaining notes are on the crystal's structure and ground state.", "Without a U, r²SCAN can turn an insulating sulfide or selenide with moments into a metal, as r²SCAN did GaV₄S₈ in our tests, though most such metals had no gap in HSE06 either.", "r²SCAN can give a metal moments that are too large, or that the real one lacks, and can choose the wrong order."], "structure": {"cell": {"a": 7.661, "b": 7.832, "c": 11.081}, "sites": [["Zn", "4e", 0, 0.25, 0.6438], ["Mn", "4c", 0.25, 0.25, 0.25], ["Sn", "4a", 0, 0, 0], ["Se", "8h", 0, 0.0182, 0.2439], ["Se", "8i", 0.2495, 0.25, 0.4945]], "relaxed_in": "r²SCAN", "starting_structure": "a calculated one from the Alexandria database"}, "values": {"log_moment_slope_with_log_volume": 0.17, "hydrostatic_bulk_modulus_GPa": 62.3}, "ground_state": {"method": "r²SCAN", "program": "dft", "energy_above_hull_meV_per_atom": 46, "magnetic_order": "antiferromagnetic"}, "notes_on_the_results": {"notes": ["With 2% less and more volume (steps of 0.02 in ln V), and the shape and atoms relaxed, in the same magnetic order, the pressure changes by +1.30 and −1.19 GPa, which is a bulk modulus of 62.3 GPa. Each 1% of volume changes a by 0.40%, b by 0.30% and c by 0.30%.", "The integral of the spin density's size, which is 0.68 μB per atom, changes by −0.35% when squeezed and by +0.33% when stretched, so d ln m/d ln V is 0.17."]}, "run_times": {"this_property": ["r²SCAN relaxation in a fixed cell, 7 runs (28 atoms, 160 k-points, spin-polarised): from 96 s to 3.1 min (both of those: 3 steps) on 16 vCPUs, summing to 16 min."]}}